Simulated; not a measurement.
{"formula": "Ta10Ga6N", "space_group": "P-31m", "property": "electric field gradients and quadrupole couplings", "method": {"name": "r²SCAN", "program": "dft", "known_error": "In our tests on 74 crystals, 83 quadrupole couplings of various elements lay typically 10% from the measured ones, and within 25% four times in five, though small ones can be far off."}, "notes": ["The gradients are for atoms at rest. Vzz is the tensor's principal value of largest size. A coupling is the size of eQVzz/h, for the isotope's tabulated quadrupole moment Q (Stone, IAEA, INDC(NDS)-0833, 2021). A site's number counts its element's sites in the structure's order.", "Spin–orbit coupling is left out, which can move the gradients at and beside Ta. In our tests it moved some heavy elements' by next to nothing, and Bi's in Bi₂Se₃ by over half."], "caution": "Some of these results are doubtful; see the notes after them.", "values": {"sites": {"Ta1": {"Vzz_1e21_V_per_m2": -16.7, "asymmetry": 0.0, "isotope": "181Ta", "quadrupole_coupling_size_MHz": 1279, "highest_NQR_line_MHz": 274}, "Ta2": {"Vzz_1e21_V_per_m2": -15.7, "asymmetry": 0.0, "isotope": "181Ta", "quadrupole_coupling_size_MHz": 1203, "highest_NQR_line_MHz": 258}, "Ta3": {"Vzz_1e21_V_per_m2": -4.59, "asymmetry": 0.83, "isotope": "181Ta", "quadrupole_coupling_size_MHz": 352, "highest_NQR_line_MHz": 69.8}, "Ga": {"Vzz_1e21_V_per_m2": -7.4, "asymmetry": 0.83, "Vzz_axis": "at right angles to c", "isotope": "69Ga", "quadrupole_coupling_size_MHz": 30.6, "highest_NQR_line_MHz": 17.0}, "N": {"Vzz_1e21_V_per_m2": 0.24, "asymmetry": 0.0, "isotope": "14N", "quadrupole_coupling_size_MHz": 0.121, "highest_NQR_line_MHz": 0.091}}}, "structure": {"cell": {"a": 7.675, "c": 5.238}, "sites": [["Ta", "2c", "1/3", "2/3", 0], ["Ta", "2d", "1/3", "2/3", 0.5], ["Ta", "6k", 0.2348, 0, 0.249], ["Ga", "6k", 0.4025, 0, 0.7455], ["N", "1a", 0, 0, 0]], "relaxed_in": "r²SCAN", "starting_structure": "a guess, made by putting other elements into another crystal's structure, and relaxing or resizing it with learned potentials"}, "ground_state": {"method": "r²SCAN", "program": "dft", "energy_above_hull_meV_per_atom": 0, "magnetic_order": "none"}, "notes_on_the_results": {"notes": ["By Löwdin's projections, Ga's p orbital along the axis of Vzz holds 0.94 electrons, and the two across it 0.85 each on average. These counts move charge from anions to cations, so they compare only between sites with like neighbours, and to about 0.03 electron. In our tests an imbalance of under 0.2 electron followed the gradient poorly.", "At Ta1, Ta2, Ta3 and N, a coarser mesh of k-points may change the gradient by up to a quarter, or by 0.04 × 10²¹ V/m² where it is small.", "Where the asymmetry is near 1, Vzz's sign and axis say little."]}, "run_times": {"this_property": ["r²SCAN single point with electric field gradients, 2 runs (17 atoms): 13 s (490 k-points) and 19 s (768 k-points) on 16 vCPUs (AMD EPYC).", "r²SCAN single point (17 atoms, 490 k-points): 22 s on 16 vCPUs (AMD EPYC).", "Together these used 14 vCPU-minutes."]}}